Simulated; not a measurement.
{"formula": "SrSnSiO5", "space_group": "C2/c", "property": "Seebeck coefficient against doping and temperature", "of": {"carriers": "electrons"}, "method": {"name": "Boltzmann equation at a constant relaxation time, on r²SCAN's bands with spin–orbit coupling", "program": "The DFT code and BoltzTraP2 26.3.1", "known_error": "In our only tests with gaps over 1 eV in r²SCAN, on three oxides and TiCoSb, whose gaps reach 2.2 eV, it fell short of all 14 measured coefficients, typically by a third."}, "notes": ["BoltzTraP2 interpolated the bands from 259 k-points that symmetry leaves distinct, and misses further points near the edges by about 1 meV.", "Each mass is that of one parabolic band with as many electrons and the same conductivity or Seebeck coefficient.", "The values without an axis are for grains of all orientations side by side. In so low a symmetry the axes are the conductivity's principal ones, which are found anew at each doping and temperature.", "While one sign of carrier conducts, the coefficient depends on how the relaxation time changes with energy, and not on its length. The second set of values has scattering in proportion to the density of states, which in doped crystals missed measurements by more, nearly always falling short, and sometimes had the wrong sign.", "The highest power factor is sought among the dopings of 10¹⁷ to 10²¹ per cm³ that give the coefficient the carriers' own sign, and leave the Fermi level within 0.5 eV of the gap.", "Doping only moves the Fermi level in the static crystal's bands, which is crude at 10²¹ per cm³. Phonon drag and polarons are left out, and whether the crystal can be so doped or so heated isn't calculated.", "The remaining notes are on the crystal's structure and ground state.", "The gap in r²SCAN is typically 20 to 30% too narrow, by our tests."], "caution": "Some of these results are doubtful; see the notes after them.", "values": {"net_doping_per_cm3": [1e+18, 1e+19, 1e+20, 1e+21], "seebeck_coefficient_microvolt_per_K": {"300 K": [-387, -198, -61, null], "600 K": [-477, -282, -113, null], "900 K": [-531, -335, -154, null]}, "seebeck_coefficient_with_scattering_by_density_of_states_microvolt_per_K": {"300 K": [-337, -155, -37, null], "600 K": [-427, -234, -75, null], "900 K": [-479, -283, -108, null]}, "seebeck_coefficient_by_axis_microvolt_per_K": {"best conducting": {"300 K": [-387, -198, -62, null], "600 K": [-478, -283, -114, null], "900 K": [-533, -336, -156, null]}, "second": {"300 K": [-386, -197, -61, null], "600 K": [-477, -282, -112, null], "900 K": [-530, -334, -153, null]}, "third": {"300 K": [-386, -197, -60, null], "600 K": [-476, -281, -112, null], "900 K": [-530, -333, -152, null]}}, "conductivity_over_relaxation_time_1e18_per_ohm_m_s": {"300 K": [0.063, 0.63, 5.9, null], "600 K": [0.061, 0.61, 5.8, null], "900 K": [0.059, 0.59, 5.6, null]}, "conductivity_over_relaxation_time_by_axis_1e18_per_ohm_m_s": {"best conducting": {"300 K": [0.068, 0.68, 6.5, null], "600 K": [0.066, 0.66, 6.3, null], "900 K": [0.064, 0.64, 6.2, null]}, "second": {"300 K": [0.063, 0.63, 5.9, null], "600 K": [0.061, 0.6, 5.7, null], "900 K": [0.058, 0.58, 5.6, null]}, "third": {"300 K": [0.059, 0.58, 5.4, null], "600 K": [0.056, 0.56, 5.3, null], "900 K": [0.054, 0.53, 5.1, null]}}, "fermi_level_above_the_conduction_band_bottom_eV": {"300 K": [-0.05, 0.02, 0.17, null], "600 K": [-0.16, -0.03, 0.16, null], "900 K": [-0.29, -0.1, 0.13, null]}, "conductivity_mass_in_electron_masses": {"300 K": [0.44, 0.45, 0.48, null], "600 K": [0.46, 0.46, 0.49, null], "900 K": [0.48, 0.48, 0.5, null]}, "seebeck_mass_in_electron_masses": {"300 K": [0.43, 0.44, 0.45, null], "600 K": [0.44, 0.44, 0.45, null], "900 K": [0.45, 0.45, 0.45, null]}, "highest_power_factor_over_relaxation_time_1e10_W_per_m_K2_s": {"300 K": 2.7, "600 K": 7.5, "900 K": 13}, "doping_at_that_power_factor_per_cm3": {"300 K": 3e+19, "600 K": 7e+19, "900 K": 1e+20}, "seebeck_coefficient_at_that_power_factor_microvolt_per_K": {"300 K": -130, "600 K": -134, "900 K": -138}, "gap_of_these_bands_eV": 4.0}, "structure": {"cell": {"a": 6.823, "b": 9.149, "c": 7.228, "beta": 113.55}, "sites": [["Sr", "4e", 0, 0.3383, 0.25], ["Sn", "4a", 0, 0, 0], ["Si", "4e", 0, 0.686, 0.25], ["O", "4e", 0, 0.079, 0.25], ["O", "8f", 0.1, 0.2109, 0.6223], ["O", "8f", 0.1796, 0.4239, 0.9085]], "relaxed_in": "r²SCAN", "starting_structure": "a calculated one from the Alexandria database"}, "ground_state": {"method": "r²SCAN", "program": "dft", "energy_above_hull_meV_per_atom": 7, "magnetic_order": "none"}, "notes_on_the_results": {"notes": ["The bands have a gap of 4.00 eV, against a gap of 4.00 eV without spin–orbit coupling.", "Within 0.3 eV of their bottom, the conduction bands have minima at Γ (one valley).", "A null Seebeck coefficient at one doping is where the Fermi level would lie over 0.5 eV beyond the gap, which wasn't calculated."]}, "run_times": {"this_property": ["r²SCAN+SOC single point with band energies, 3 runs (16 atoms, 48 k-points): from 11 s (bands at 60 k-points) to 54 s (bands at 199 k-points) on 16 vCPUs, summing to 90 s.", "BoltzTraP2, band interpolation and Boltzmann transport (16 atoms, 12 bands, 259 irreducible k-points): 7 s on 4 vCPUs (AMD EPYC).", "BoltzTraP2, band interpolation and search for valleys (16 atoms, 12 bands, 259 irreducible k-points): 3 s on 4 vCPUs (AMD EPYC).", "Together these used 25 vCPU-minutes."]}}